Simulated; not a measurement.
{"step": "SiH2Cl2* → SiH2Cl* + Cl*", "covered_by": "Ru*, 16 in the cell, or 16.5 a nm²", "face": "CsCl-type RuSi(110)", "about": "Part of a network of reactions for the thermal atomic layer deposition of RuSi on itself. The slab was cut from the crystal at rev-vdW-DF2's lattice (a = 2.931 Å), and is 6.3 Å thick, with its lowest 50% of atoms held and Ru and Si outermost. In rev-vdW-DF2 it had the lowest surface energy of 8 endings of 5 low-index faces that aren't polar, each in its smallest cell, at chemical potentials midway between those of the film's equilibria with its two neighbouring solids. In rev-vdW-DF2's tests of this slab with Cl, CO and an adatom, a finer k-mesh than the energies' moved an energy of adsorption by up to 0.03 eV (1.5%), a wider cell (where the site was the same) by 0.02 eV (1.1%), and more held layers by 0.04 eV (2.2%), where the percentages are of those energies' mean size. The film is taken to be this form of the crystal, though it may grow in another, or be amorphous.", "method": "Plane-wave PAW DFT in our DFT code. rev-vdW-DF2 made the structures and vibrations, from starts that learned potentials proposed, and r²SCAN+rVV10, optB88-vdW and RPBE are single points on those structures. optB88-vdW is close kin to rev-vdW-DF2, so their agreement shows little. RPBE has no dispersion, so it binds large fragments too weakly, to the slab and to each other. A star marks what is adsorbed. Energies are electronic, with no zero-point energy unless they say so. PET-MAD ran with D3 dispersion. The slab is Ru32Si32, with its lowest 32 atoms held, in a cell of 0.97 nm² by 27.5 Å, with a dipole correction. Its k-mesh is 2×2 shifted for structures and 3×3 for energies, which are extrapolated from a Gaussian smearing of 0.2 eV. Each energy had a search for lower electronic states. rev-vdW-DF2's also tested for a magnet, and the other methods have spin only where it found one. But r²SCAN+rVV10, which favours magnets, was tried with spin on this layer in any case. In a bond or a structure the slab's atoms are marked (s) and the layer's (l), and z is from the slab's highest atom under the layer alone. Atoms count as bonded within 1.22 times the sum of their covalent radii plus 0.1 Å, and hollows of different stacking aren't told apart. Wavenumbers are with the slab held still, so by the reduced mass the stretch of a bond to one of its atoms is too low, by up to about half where that atom is much the lighter. The layer is held still too, so the stretch of a heavy atom's bond to one of its light atoms can be several times too low. The layer serves as the surface. Its atoms stay near their places in the lowest arrangement found in which all touch the slab, and none of the slab's moves by over about 1.8 Å. Each energy is taken against that layer alone. Whatever the equation names is added to the whole layer. Whether such a layer would form, or last at a process's temperature, isn't tested here. Each reactant and product is at its lowest found, in a cell of its own with the whole layer. But SiH2Cl2* was sought by landing the free molecule, so a lower form may lie behind a barrier. A path may pass through such a form, and the values still count from the given one.", "the_layer_alone_in_rev-vdW-DF2": {"copies_by_their_bonds": {"Ru to 2 Ru and 2 Si": 8, "Ru to 2 Ru": 8}, "contacts_of_bonding_length_between_copies": {"Ru–Ru": 44}}, "search": "The learned potential PET-MAD began 36 scans and 80 guesses with the bonds half made, and refined the lowest. DFT tried 3 of its lowest paths, and a lower one may exist. Moves between sites are taken to be faster than the step.", "known_errors": ["Against 15 barriers of small molecules on Ru, Rh, Ir and NiAl, derived from measurements (three are those of functionals that match molecular beams, one of them RPBE), the mean absolute error was 0.41 eV (46% of the mean size) in rev-vdW-DF2, 0.50 (55%) in r²SCAN+rVV10, 0.35 (39%) in optB88-vdW and 0.16 (18%) in RPBE. On average rev-vdW-DF2 put the 7 from the gas 0.56 eV (77%) too low, the 5 splittings on the surface 0.29 eV (31%) too low and the 3 recombinations 0.28 eV (22%) too high. In rev-vdW-DF2, 29 differences between them of over 0.2 eV (0.87 on average) were 58% off, and 86% had the right sign. So rev-vdW-DF2 missed our pass mark (0.2 eV and 25%, with differences under 50% off and 85% right in sign). RPBE met it. Trends between faces are barely tested. No measured case had a halogen, a precursor or a large ligand, or was on Mo or a silicide.", "That check is of clean faces. Among spectators only two values were checked, water's binding among O on Ru and CO's barrier to burning among O on Rh (with 0.44 of a layer, against the measured 0.5), and the mean absolute error was 0.18 eV (20% of the mean size) in rev-vdW-DF2, 0.33 (37%) in r²SCAN+rVV10, 0.18 (21%) in optB88-vdW and 0.27 (30%) in RPBE. These are too few for a pass.", "A lower arrangement may exist. A fragment that is no step's reactant has seldom had such a start.", "Of 161 random states and tops on covered faces, a search twice as long from another seed found one lower by over 0.1 eV for 29 (18%), by 1.12 eV at most, and only a higher one for 25. It found one for 1 of the 2 that had none.", "In 14 random cases with no spin in the narrower cells, VASP's r²SCAN+rVV10 gave the saddles' heights over their two ends within 0.008 eV of this program's on average (1.0% of their mean size), and 0.04 eV at worst."], "outcome": "On the lowest proposed path DFT couldn't converge this step's saddle, so the barrier is only an estimate, which may be too high or too low. The top is no stationary point: DFT relaxed it with its reacting coordinates held where PET-MAD's path was highest, and with springs on any other bond within the adsorbate that was about to part. ", "top_above_the_reactants_eV": {"clean": {"rev-vdW-DF2": 0.94, "r²SCAN+rVV10": 1.03, "optB88-vdW": 0.88, "RPBE": 1.0}}, "top_above_the_free_molecule_eV": {"clean": {"rev-vdW-DF2": -0.75, "r²SCAN+rVV10": -0.86, "optB88-vdW": -0.64, "RPBE": 0.22}}, "top_above_the_products_eV": {"clean": {"rev-vdW-DF2": 0.65, "r²SCAN+rVV10": 0.65, "optB88-vdW": 0.64, "RPBE": 0.62}}, "reaction_energy_eV": {"covered": {"rev-vdW-DF2": -2.17, "r²SCAN+rVV10": -2.59, "optB88-vdW": -2.11, "RPBE": -2.13, "range": "0.48 eV, 21% of their mean size (0.48 eV without RPBE)", "signs": "agree"}, "clean": {"rev-vdW-DF2": 0.29, "r²SCAN+rVV10": 0.38, "optB88-vdW": 0.24, "RPBE": 0.38}}, "in_rev-vdW-DF2": {"apart": {"SiH2Cl2*": "Cl to 1 Ru (×2)", "Cl*": "Cl to 2 Ru", "SiH2Cl*": "Si to 1 Ru; Cl to 1 Ru"}, "at_the_top": {"bonds_to_the_slab_Å": "none, and the nearest contact is 3.12 Å", "own_bonds_Å": {"Cl1–Si2": 2.06, "Si2–H3": 1.48, "Si2–H4": 1.48, "Si2–Cl5": 2.05}, "bader_charge_e": -0.02, "bader_charges_e": {"Cl1": -0.76, "Si2": 2.74, "H3": -0.63, "H4": -0.63, "Cl5": -0.74}, "work_function_eV": {"the_layer_alone": 5.37, "with_it": 4.79}, "wavenumbers_cm-1": "35i 24i 12 16 25 34 173 496 555 568 682 835 923 2197 2218", "structure_Å": "Cl1 0.00 0.00 5.15; Si2 0.44 0.58 7.07; H3 1.87 0.93 7.14; H4 0.06 -0.53 7.98; Cl5 -0.68 2.24 7.56"}}, "notes": ["SiH2Cl2* is bound differently on the clean face (Si to 2 Ru; H to 1 Ru (×2)), so the two faces' values are of unlike states.", "SiH2Cl2* is taken as it lands from the gas, with no full bond from its Si to the slab. A form with one may be much lower, and may be the one in which it lands on another face.", "The two faces' tops are bound in unlike ways, so their difference includes a change of path.", "Where a top lies below the reactants or the products, the barrier is only the rise to the higher of those.", "In RPBE the reactant lies above the free molecule at this structure, so barriers and rates from that state mean little there."], "doubts": ["Some of these results are doubtful; see the notes after them."], "notes_on_the_results": {"doubts": ["SiH2Cl2* had the program's warning on its electronic state: changed order.", "In rev-vdW-DF2 2 of 5 starts of SiH2Cl2* didn't stay as they were. The lowest of those became SiH* + 2 Cl* + H*, 3.97 eV below the given state, which may be short-lived.", "On PET-MAD 101 of 112 starts of SiH2Cl2* broke up, so it may split as it lands. Its state is only the lowest that stayed whole.", "In rev-vdW-DF2 1 of 2 starts of SiH2Cl2* on the clean face didn't stay as they were. The lowest of those became SiHCl2* + H*, 0.47 eV above the given state, which may be short-lived.", "On PET-MAD 55 of 112 starts of SiH2Cl2* on the clean face broke up, so it may split as it lands. Its state is only the lowest that stayed whole.", "Cl* moves distant atoms of the slab or the layer by up to 0.45 Å, so its energy may include a change of the face itself.", "Cl* had the program's warning on its electronic state: changed order, unconfirmed state.", "SiH2Cl* had the program's warning on its electronic state: changed order, unconfirmed state.", "In rev-vdW-DF2 3 of 4 starts of SiH2Cl* didn't stay as they were. The lowest of those became SiH* + Cl* + H*, 2.05 eV below the given state, which may be short-lived.", "The top moves distant atoms of the slab or the layer by up to 0.45 Å, so its energy may include a change of the face itself.", "The top had the program's warning on its electronic state: changed order.", "The layer alone has a moment in r²SCAN+rVV10 that differs from rev-vdW-DF2's by over 2 μB, so that energy may include the slab's own magnetism.", "The layer alone had the program's warning on its electronic state: lower energy magnetic state, saddle point, unconfirmed state."]}, "run_times": ["a search for a fragment's layers with the learned potential PET-MAD (84 atoms): 1,444 s on 16 vCPUs (AMD EPYC).", "anneals by molecular dynamics, and relaxations with a learned potential, and not DFT (80 atoms): 125 s on one shared H100.", "relaxations with a learned potential, and not DFT (80 atoms): 1 s on one shared H100.", "rev-vdW-DF2 relaxation of a slab in our DFT code, 5 runs (80 atoms): 102 to 271 s each on 16 vCPUs (AMD EPYC, Intel Xeon).", "rev-vdW-DF2 single point on a slab in our DFT code, with a search for lower electronic states, 4 runs (80 to 85 atoms): 50 to 333 s each on 16 vCPUs (AMD EPYC, Intel Xeon).", "a search for a fragment's poses with the learned potential PET-MAD (85 atoms): 746 s on 16 vCPUs (AMD EPYC).", "a search for a step's saddles with the learned potential PET-MAD (85 atoms): 2,836 s on 16 vCPUs (AMD EPYC).", "rev-vdW-DF2 search for a saddle and its ends in our DFT code, with the learned potential PET-MAD choosing the steps (85 atoms): 2,565 s on 16 vCPUs (AMD EPYC).", "r²SCAN+rVV10 single point on a slab in our DFT code, with a search for lower electronic states, 4 runs (80 to 85 atoms): 133 to 3,646 s each on 16 vCPUs (AMD EPYC, Intel Xeon).", "optB88-vdW single point on a slab in our DFT code, with a search for lower electronic states, 2 runs (80 to 85 atoms): 42 to 60 s each on 16 vCPUs (AMD EPYC).", "RPBE single point on a slab in our DFT code, with a search for lower electronic states, 2 runs (80 to 85 atoms): 41 s each on 16 vCPUs (AMD EPYC).", "rev-vdW-DF2 force constants of an adsorbate by finite differences in our DFT code (85 atoms): 320 s on 16 vCPUs (AMD EPYC)."]}